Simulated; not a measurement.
{"formula": "Ta2NbTe6", "space_group": "C2/m", "property": "electric field gradients and quadrupole couplings", "method": {"name": "r²SCAN+rVV10", "program": "dft", "known_error": "In our tests on 74 crystals, 83 quadrupole couplings of various elements lay typically 10% from the measured ones, and within 25% four times in five, though small ones can be far off."}, "notes": ["The gradients are for atoms at rest. Vzz is the tensor's principal value of largest size. A coupling is the size of eQVzz/h, for the isotope's tabulated quadrupole moment Q (Stone, IAEA, INDC(NDS)-0833, 2021). A site's number counts its element's sites in the structure's order.", "Spin–orbit coupling is left out, which can move the gradients at and beside Ta and Te. In our tests it moved some heavy elements' by next to nothing, and Bi's in Bi₂Se₃ by over half."], "caution": "Some of these results are doubtful; see the notes after them.", "structure": {"cell": {"a": 17.715, "b": 3.645, "c": 8.175, "beta": 110.88}, "sites": [["Ta", "4i", 0.3555, 0, 0.7165], ["Nb", "2a", 0, 0, 0], ["Te", "4i", 0.1689, 0, 0.0569], ["Te", "4i", 0.1785, 0, 0.5649], ["Te", "4i", 0.4903, 0, 0.2594]], "relaxed_in": "r²SCAN+rVV10", "starting_structure": "a calculated one from the Alexandria database"}, "values": {"sites": {"Ta": {"Vzz_1e21_V_per_m2": -14.1, "asymmetry": 0.91, "isotope": "181Ta", "quadrupole_coupling_size_MHz": 1078, "highest_NQR_line_MHz": 211}, "Nb": {"Vzz_1e21_V_per_m2": 6.03, "asymmetry": 0.95, "Vzz_axis": "along b", "isotope": "93Nb", "quadrupole_coupling_size_MHz": 46.7, "highest_NQR_line_MHz": 7.17}, "Te1": {"Vzz_1e21_V_per_m2": -14.3, "asymmetry": 0.69}, "Te2": {"Vzz_1e21_V_per_m2": 10.8, "asymmetry": 0.49}, "Te3": {"Vzz_1e21_V_per_m2": -19.3, "asymmetry": 0.22}}}, "ground_state": {"method": "r²SCAN+rVV10", "program": "dft", "energy_above_hull_meV_per_atom": 7, "magnetic_order": "none"}, "notes_on_the_results": {"notes": ["By Löwdin's projections, Nb's d orbitals hold 4.43 electrons, and dxy + dx²−y² − (dxz + dyz)/2 − dz² is +0.29, with z along the axis of Vzz. These counts move charge from anions to cations, so they compare only between sites with like neighbours, and to about 0.03 electron. A positive imbalance makes Vzz more positive, but uneven p orbitals, which aren't counted, often outweigh it.", "At Ta, Te1, Te2 and Te3, a coarser mesh of k-points may change the gradient by up to a quarter, or by 0.04 × 10²¹ V/m² where it is small.", "Where the asymmetry is near 1, Vzz's sign and axis say little."]}, "run_times": {"this_property": ["r²SCAN+rVV10 single point with electric field gradients, 2 runs (9 atoms): 20 s (756 k-points) and 41 s (1,728 k-points) on 16 vCPUs (AMD EPYC).", "r²SCAN+rVV10 single point (9 atoms, 405 k-points): 19 s on 16 vCPUs (AMD EPYC).", "Together these used 21 vCPU-minutes."]}}